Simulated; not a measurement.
{"material": "amorphous Al₆₀La₄₀ oxynitride with 44% N", "family": "silicate glasses and oxynitrides", "design": {"base": "Al", "second": "La", "second_percent": 40, "third": null, "third_percent": 0, "fourth": null, "fourth_percent": 0, "nitrogen": 44}, "nominal_atomic_percent": {"Al": 26.91, "La": 17.94, "N": 24.26, "O": 30.88}, "method": "One cell of this glass, which learned potentials quenched from the melt and DFT then relaxed. One cell's values scatter about the glass's. Springs kept the hot anions from pairing. So fast a quench leaves more disorder than a real glass has, and the composition may really crystallise or unmix. VASP then calculated the cells in r²SCAN+rVV10 at one k-point, without spin. A learned potential proposes how the ions follow a strain or a field, and directions in which it slides are pinned. That can leave one cell's modulus a fifth too high. The moduli are Voigt's averages, an upper bound. Neighbours are counted within 1.32 times the cation's usual distance to its three nearest anions, and their means are over the cations. The mean bond length averages each kind of bond's median. The formation energy is from the elements' crystals and molecules, with no correction. The electrons' responses are plain r²SCAN's. The spectrum is of independent electrons on a finer mesh, with the empty bands raised by HSE06's shift. Tauc's line is fitted where α is 30,000 to 200,000 per cm, and no gap is given where it ends well below the cells' lowest transitions. The index is at 633 nm, from ε∞ in a finite field, with that spectrum's dispersion.", "check_against_measurements": {"summary": "Against measurements on dense films and bulk glasses of oxides and oxynitrides, this method's mean error, and its root-mean-square error in a change, were: density 1% low and 5% (45 cases); Young's modulus 18% low and 21% (29 cases); index 1% high and 3% (34 cases); dielectric constant κ 3% low and 37% (76 cases); Tauc gap 13% low and 23% (31 cases, and 1 with no value). Over amorphous materials of all sorts, they were 1% high and 2% for 50 bond lengths, and 1% high and 13% for 53 coordination numbers. No formation energy or thermal conductivity was compared.", "properties": {"density": {"bar": "met", "least_change_taken_as_resolved": "12%"}, "Young's modulus": {"bar": "missed, with an error in a change of 21% (23% among films), against a bar of 11% and 64% for predicting no change", "least_change_taken_as_resolved": "26%"}, "refractive index": {"bar": "missed, with an error in a change of 4.1% among films, against a bar of 3.5% and 19% for predicting no change", "least_change_taken_as_resolved": "7%"}, "dielectric constant κ": {"bar": "missed, with an error in a change of 37% (45% among films), against a bar of 15% and 90% for predicting no change", "least_change_taken_as_resolved": "57%"}, "Tauc gap": {"bar": "missed, with an error in a change of 23%, against a bar of 9% and 39% for predicting no change", "least_change_taken_as_resolved": "26%"}, "mean bond length": {"bar": "missed, with an error in a change of 2.7% among films, against a bar of 2% and 22% for predicting no change", "least_change_taken_as_resolved": "4%"}, "mean coordination number": {"bar": "missed, with an error in a change of 13% (15% among films), against a bar of 10% and 69% for predicting no change", "least_change_taken_as_resolved": "17%"}}}, "known_limit": "In the comparison with measurements, five of nine films with much La or Zr had a calculated κ of 1.6 to 1.8 times the measured one, though two of LaLuO₃ had a third too little. So a rise in κ that comes from adding either may not be real.", "atoms_in_the_cell": {"Al": 26, "La": 17, "N": 23, "O": 30}, "density_g_per_cm3": 4.724, "youngs_modulus_gpa": 116.418, "mean_coordination": 5.093, "mean_bond_length_angstrom": 2.224, "formation_energy_ev_per_atom": -2.521, "static_dielectric_constant": 18.584, "refractive_index": 2.1, "tauc_gap_ev": 3.929, "bulk_modulus_gpa": 101.08, "shear_modulus_gpa": 44.501, "electronic_dielectric_constant": 4.226, "hse06_gap_between_levels_at_gamma_ev": 3.714, "failures": [], "structure_from_the_learned_potential": {"cubic_cell_side_angstrom": 11.096, "positions_angstrom": {"Al": [[1.333, 1.642, 2.242], [5.836, 7.373, 0.5], [4.091, 11.059, 6.395], [4.636, 0.882, 3.168], [2.278, 0.987, 9.209], [3.336, 7.139, 2.607], [8.439, 3.011, 9.105], [1.365, 2.906, 5.172], [2.63, 2.883, 10.797], [8.854, 0.023, 7.871], [10.407, 6.842, 10.962], [1.365, 8.835, 9.499], [4.873, 2.508, 5.607], [0.667, 5.758, 3.877], [0.676, 4.641, 1.607], [6.104, 5.675, 2.769], [5.503, 4.629, 10.657], [7.072, 10.194, 10.119], [10.984, 2.274, 8.011], [2.519, 10.423, 3.809], [8.1, 8.41, 1.354], [7.084, 2.827, 3.583], [8.049, 7.93, 9.245], [7.355, 1.159, 6.336], [7.364, 0.187, 1.777], [0.136, 4.187, 9.616]], "La": [[4.883, 8.451, 8.285], [5.502, 1.751, 8.928], [9.743, 0.37, 3.882], [5.616, 8.858, 3.71], [10.215, 0.417, 10.799], [3.926, 10.356, 0.287], [10.536, 6.406, 7.556], [2.65, 6.374, 10.712], [1.026, 10.518, 6.822], [2.563, 7.508, 5.628], [3.544, 4.055, 3.192], [6.395, 5.862, 6.373], [8.738, 6.904, 3.877], [9.661, 3.822, 5.282], [8.476, 3.991, 0.939], [0.451, 8.661, 2.219], [3.006, 4.322, 7.424]], "N": [[0.751, 8.039, 11.026], [5.33, 2.453, 3.767], [3.116, 2.925, 5.388], [10.843, 5.027, 0.113], [6.984, 3.72, 10.076], [1.234, 2.577, 9.343], [5.564, 0.996, 6.471], [8.542, 9.898, 2.464], [4.532, 6.227, 3.712], [7.148, 8.484, 10.831], [5.423, 10.513, 9.52], [1.012, 4.785, 5.392], [7.509, 4.636, 3.486], [1.831, 3.181, 1.347], [7.857, 1.545, 8.1], [2.775, 8.713, 3.332], [9.475, 6.924, 9.43], [1.831, 6.018, 2.34], [5.615, 10.867, 2.125], [6.815, 7.263, 2.115], [9.955, 3.794, 8.221], [3.501, 1.334, 10.485], [3.462, 9.344, 6.513]], "O": [[3.074, 8.397, 9.686], [5.523, 4.698, 1.365], [0.199, 0.36, 1.743], [2.9, 0.771, 7.558], [9.581, 7.398, 1.413], [3.996, 11.038, 4.577], [7.99, 1.819, 2.361], [4.187, 7.743, 1.143], [0.547, 2.215, 3.733], [8.438, 9.783, 8.935], [0.045, 7.368, 4.283], [2.836, 0.679, 2.56], [1.387, 10.605, 9.603], [1.282, 5.406, 8.835], [8.635, 10.918, 6.128], [4.018, 6.396, 7.045], [3.799, 4.118, 10.152], [6.955, 7.415, 7.982], [7.994, 2.143, 5.0], [0.867, 10.467, 4.461], [9.476, 2.504, 10.568], [0.835, 8.445, 7.807], [0.315, 2.035, 6.327], [7.844, 0.252, 0.074], [10.476, 0.56, 8.297], [10.54, 4.796, 2.971], [6.964, 7.71, 5.028], [5.256, 6.351, 10.27], [5.324, 3.754, 6.831], [8.862, 5.752, 5.961]]}}, "structure_relaxed_by_dft": {"cubic_cell_side_angstrom": 11.075, "positions_angstrom": {"Al": [[1.352, 1.66, 2.218], [5.817, 7.37, 0.489], [4.091, 11.009, 6.382], [4.624, 0.866, 3.153], [2.308, 0.986, 9.212], [3.297, 7.129, 2.585], [8.451, 3.005, 9.119], [1.36, 2.884, 5.176], [2.653, 2.896, 10.77], [8.862, 0.042, 7.859], [10.404, 6.85, 10.943], [1.341, 8.863, 9.528], [4.872, 2.471, 5.59], [0.616, 5.687, 3.909], [0.687, 4.646, 1.599], [6.048, 5.695, 2.749], [5.495, 4.642, 10.623], [7.014, 10.158, 10.084], [11.017, 2.235, 8.077], [2.495, 10.419, 3.777], [8.092, 8.402, 1.333], [7.075, 2.836, 3.554], [8.042, 7.921, 9.219], [7.359, 1.135, 6.293], [7.34, 0.206, 1.731], [0.188, 4.225, 9.566]], "La": [[4.866, 8.419, 8.272], [5.515, 1.731, 8.933], [9.739, 0.435, 3.805], [5.545, 8.823, 3.726], [10.115, 0.306, 10.833], [3.878, 10.316, 0.285], [10.553, 6.488, 7.504], [2.657, 6.362, 10.673], [1.011, 10.521, 6.788], [2.58, 7.456, 5.582], [3.549, 4.036, 3.163], [6.359, 5.84, 6.363], [8.701, 6.748, 3.833], [9.617, 3.722, 5.637], [8.529, 4.015, 0.945], [0.404, 8.629, 2.279], [3.01, 4.268, 7.432]], "N": [[0.734, 8.071, 11.057], [5.321, 2.435, 3.751], [3.12, 2.911, 5.38], [10.883, 5.046, 0.081], [7.001, 3.738, 10.078], [1.313, 2.625, 9.307], [5.576, 0.944, 6.449], [8.641, 9.948, 2.279], [4.493, 6.249, 3.722], [7.133, 8.464, 10.796], [5.364, 10.466, 9.481], [0.943, 4.726, 5.434], [7.434, 4.642, 3.442], [1.852, 3.203, 1.339], [7.896, 1.602, 8.021], [2.746, 8.717, 3.28], [9.501, 6.95, 9.398], [1.805, 6.0, 2.38], [5.612, 10.81, 2.136], [6.799, 7.261, 2.094], [9.978, 3.774, 8.214], [3.536, 1.35, 10.486], [3.501, 9.278, 6.45]], "O": [[3.042, 8.383, 9.667], [5.389, 4.757, 1.35], [0.208, 0.4, 1.719], [2.911, 0.735, 7.554], [9.527, 7.317, 1.403], [3.941, 11.048, 4.576], [7.981, 1.829, 2.33], [4.172, 7.725, 1.137], [0.573, 2.184, 3.734], [8.404, 9.791, 8.923], [0.014, 7.3, 4.343], [2.837, 0.68, 2.527], [1.409, 10.618, 9.671], [1.298, 5.46, 8.786], [8.691, 10.916, 6.106], [3.998, 6.344, 7.041], [3.814, 4.114, 10.089], [6.949, 7.402, 7.964], [7.973, 2.129, 4.954], [0.845, 10.442, 4.439], [9.483, 2.462, 10.56], [0.781, 8.513, 7.843], [0.357, 1.999, 6.375], [7.699, 0.329, 0.002], [10.48, 0.543, 8.339], [10.501, 4.773, 2.927], [6.938, 7.666, 4.985], [5.237, 6.36, 10.229], [5.343, 3.696, 6.825], [8.813, 5.725, 6.015]]}}, "run_times": ["melt and quench on the learned potential PET-MAD-S 1.6 (with VASP's single points, to correct its pressure), 6 runs (96 to 98 atoms): 2,959 to 7,155 s each on 4 vCPUs (AMD EPYC, Intel Xeon).", "r²SCAN+rVV10 relaxation in VASP, 6 runs (96 to 98 atoms): 508 to 1,151 s each on 16 vCPUs (AMD EPYC, Intel Xeon).", "r²SCAN response to a field in VASP, 4 runs (96 to 98 atoms): 2,121 to 3,427 s each on 16 vCPUs (AMD EPYC).", "r²SCAN+rVV10 force constants in VASP, 4 runs (96 to 98 atoms): 994 to 1,428 s each on 16 vCPUs (AMD EPYC).", "r²SCAN+rVV10 elastic constants in VASP, 6 runs (96 to 98 atoms): 945 to 1,803 s each on 16 vCPUs (AMD EPYC, Intel Xeon).", "HSE06 levels in VASP, 4 runs (96 to 98 atoms): 234 to 393 s each on 16 vCPUs (AMD EPYC, Intel Xeon).", "r²SCAN optical spectrum in VASP, 4 runs (96 to 98 atoms): 562 to 1,190 s each on 16 vCPUs (AMD EPYC, Intel Xeon)."]}